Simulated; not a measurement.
{"formula": "La4Fe3IrSi4", "space_group": "P-4m2", "property": "Mössbauer parameters", "of": {"nucleus": "193Ir"}, "method": {"name": "r²SCAN", "program": "dft", "known_error": "These runs use the DFT code's usual PAW data, as the ground state did."}, "notes": ["The hyperfine field rests on the calculated magnetic order, leaves out its orbital and dipolar parts, which can be as large, and isn't given as a value. It has hardly been tested at this nucleus, and may be several times off.", "Spin–orbit coupling is left out, which can move the gradients at and beside Ir. In our tests it moved some heavy elements' by next to nothing, and Bi's in Bi₂Se₃ by over half.", "The gradients are those of the magnetic state, whose order, uneven filling of the orbitals or slight distortion can give a site a gradient or an asymmetry that the structure's symmetry forbids.", "The remaining notes are on the crystal's structure and ground state.", "r²SCAN puts the magnetic metals Cr, Fe and Co too low in energy beside many of their compounds, so one that has been made can seem unstable, most of all where that element is among its competing phases.", "r²SCAN can give a metal moments that are too large, or that the real one lacks, and can choose the wrong order."], "caution": "The crystal's structure or ground state is in some doubt; see the notes after the results.", "values": {"sites": {"Ir": {"isomer_shift_mm_per_s": 0.7, "quadrupole_splitting_mm_per_s": 0.32, "Vzz_1e21_V_per_m2": 1.92, "asymmetry": 0.77, "Vzz_axis": "at right angles to c", "contact_hyperfine_field_T": null}}}, "structure": {"cell": {"a": 4.135, "c": 14.541}, "sites": [["La", "2g", 0, 0.5, 0.1571], ["La", "2g", 0, 0.5, 0.6578], ["Fe", "1a", 0, 0, 0], ["Fe", "1b", 0.5, 0.5, 0], ["Fe", "1c", 0.5, 0.5, 0.5], ["Ir", "1d", 0, 0, 0.5], ["Si", "2g", 0, 0.5, 0.417], ["Si", "2g", 0, 0.5, 0.9146]], "relaxed_in": "r²SCAN", "starting_structure": "a calculated one, made by putting other elements into a structure from the Materials Project or the Crystallography Open Database and relaxing it with the learned potential PET-OMat"}, "ground_state": {"method": "r²SCAN", "program": "dft", "energy_above_hull_meV_per_atom": 76, "magnetic_order": "antiferromagnetic"}, "notes_on_the_results": {"notes": ["The parameters are for atoms at rest. Velocities are for the γ ray of 73 keV. The splitting has the sign of eQVzz, for the ground level's tabulated quadrupole moment Q of +751 mb (Stone, IAEA, INDC(NDS)-0833, 2021).", "At Ir the calculation gives a contact hyperfine field of size 2.4 T.", "By Löwdin's projections in the DFT code, Ir's d orbitals hold 8.02 electrons, and dxy + dx²−y² − (dxz + dyz)/2 − dz² is +0.07, with z along the axis of Vzz. These counts move charge from anions to cations, so they compare only between sites with like neighbours, and to about 0.03 electron. A positive imbalance makes Vzz more positive, but uneven p orbitals, which aren't counted, often outweigh it.", "The isomer shift is against Ir metal, from the density at the nucleus by a straight line that is fitted to the measured shifts of 7 sites. So few sites make the known error itself unsure, and five of them are complex ions, which we calculated in salts of our own choice.", "The remaining notes are on the crystal's structure and ground state.", "In its magnetic order, a distortion strains the crystal by up to 0.5%, which is averaged out in the structure that is given."]}, "run_times": {"this_property": ["r²SCAN single point with electric field gradients (24 atoms, 384 k-points, spin-polarised): 3.5 min on 16 vCPUs (Intel Xeon).", "r²SCAN single point with electric field gradients on a coarser k-mesh as a check (24 atoms, 196 k-points, spin-polarised): 12 min on 16 vCPUs (Intel Xeon).", "r²SCAN single point (24 atoms, 196 k-points, spin-polarised): 11 min on 32 vCPUs (AMD EPYC).", "Together these used 10 vCPU-hours."]}}